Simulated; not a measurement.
{"formula": "Zr3In", "space_group": "Pm-3m", "property": "electric field gradients and quadrupole couplings", "method": {"name": "r²SCAN", "program": "dft", "known_error": "In our tests on 74 crystals, 83 quadrupole couplings of various elements lay typically 10% from the measured ones, and within 25% four times in five, though small ones can be far off."}, "notes": ["The gradients are for atoms at rest. Vzz is the tensor's principal value of largest size. A coupling is the size of eQVzz/h, for the isotope's tabulated quadrupole moment Q (Stone, IAEA, INDC(NDS)-0833, 2021).", "Spin–orbit coupling is left out, which can move the gradients at and beside In. In our tests it moved some heavy elements' by next to nothing, and Bi's in Bi₂Se₃ by over half."], "caution": "The crystal's structure or ground state is in some doubt; see the notes after the results.", "values": {"sites": {"Zr": {"Vzz_1e21_V_per_m2": -1.96, "asymmetry": 0.0, "Vzz_axis": "along ⟨100⟩", "isotope": "91Zr", "quadrupole_coupling_size_MHz": 8.32, "highest_NQR_line_MHz": 2.5}, "In": {"Vzz_1e21_V_per_m2": 0.0}}}, "structure": {"cell": {"a": 4.465}, "sites": [["Zr", "3c", 0, 0.5, 0.5], ["In", "1a", 0, 0, 0]], "relaxed_in": "r²SCAN", "starting_structure": "a measured one from the Crystallography Open Database"}, "ground_state": {"method": "r²SCAN", "program": "dft", "energy_above_hull_meV_per_atom": 0, "magnetic_order": "none"}, "notes_on_the_results": {"notes": ["The remaining notes are on the crystal's structure and ground state.", "Learned potentials relaxed some other structures of this formula and put them higher, and DFT didn't calculate them, so one may still be lower."]}, "run_times": {"this_property": ["r²SCAN single point with electric field gradients, 2 runs (4 atoms): 5 s (4,394 k-points) and 11 s (11,664 k-points) on 4 vCPUs (AMD EPYC)."]}}